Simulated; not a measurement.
{"formula": "Hf2Pd2AlSb", "space_group": "I-42d", "property": "band gap under pressure", "method": {"name": "r²SCAN, from cells of slightly less and more volume with the shape and atoms relaxed, at 0 K", "program": "dft", "known_error": "In our tests of r²SCAN on nine mostly stiff crystals without moments, the gap's dE/d ln V was on average 1.0 eV from the measured one and its dE/dP 7 meV per GPa, though a soft crystal's error per GPa can be many times that."}, "notes": ["The slopes leave out spin–orbit coupling, which can change them.", "The remaining notes are on the crystal's structure and ground state.", "In an intermetallic compound, boride, carbide or silicide of a transition metal, the gap in r²SCAN can be too wide as well as too narrow."], "values": {"gap_slope_with_pressure_meV_per_GPa": 8.4, "gap_slope_with_log_volume_eV": -1.13, "least_direct_gap_slope_with_log_volume_eV": -1.2, "hydrostatic_bulk_modulus_GPa": 134}, "structure": {"cell": {"a": 6.245, "c": 12.492}, "sites": [["Hf", "8c", 0, 0, 0.2449], ["Pd", "8d", 0.2425, 0.25, 0.125], ["Al", "4a", 0, 0, 0], ["Sb", "4b", 0, 0, 0.5]], "relaxed_in": "r²SCAN", "starting_structure": "a calculated one from the Open Quantum Materials Database"}, "ground_state": {"method": "r²SCAN", "program": "dft", "energy_above_hull_meV_per_atom": 0, "band_gap_eV": 0.58, "band_gap_with_spin_orbit_eV": 0.56, "magnetic_order": "none"}, "notes_on_the_results": {"notes": ["With 2% less and more volume (steps of 0.02 in ln V), and the shape and atoms relaxed, the pressure changes by +2.81 and −2.57 GPa, which is a bulk modulus of 134 GPa. Each 1% of volume changes a by 0.33% and c by 0.35%.", "The r²SCAN gap changes by +23 meV when squeezed and by −23 meV when stretched, so dE/d ln V is −1.13 eV and dE/dP is 8.4 meV per GPa.", "The least direct gap changes by +24 meV when squeezed and by −24 meV when stretched, so its dE/d ln V is −1.20 eV and its dE/dP is 8.9 meV per GPa."]}, "run_times": {"this_property": ["r²SCAN relaxation in a fixed cell, 5 runs (12 atoms, 147 k-points): from 10 s (1 step) to 15 s (3 steps) on 16 vCPUs (AMD EPYC), summing to 61 s.", "r²SCAN single point with band energies, 3 runs (12 atoms, 5×5×5 k-mesh): from 30 s (bands at 33 k-points) to 31 s (bands at 32 k-points) on 4 vCPUs (AMD EPYC), summing to 91 s.", "Together these used 22 vCPU-minutes."]}}